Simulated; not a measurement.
{"series": "exchange with a surface group, as the face changes (reaction: BH₃(g) + Cl* → BH₂* + HCl(g); crystal: Ge; cover of the other sites: Cl; at a surface Ge atom)", "what_changes": "the face", "about": "These values are gathered from the members' own records, and the series may have further members that aren't given here. A pair of members is compared in the methods that have both. The methods disagree on it if two put it in opposite orders, each by more than any stated margin, and it's otherwise too close to tell if one is within that margin. Signs are counted likewise. A percentage is null where the mean size is within the margin. Agreement between methods doesn't show that they're right.", "quantities": [{"quantity": "the adsorption energy, in eV", "methods_and_checks": [{"for": ["(001)-2×1", "(110)"], "about": "Plane-wave PAW DFT on slabs in the DFT code, with no zero-point terms. A learned potential proposed the structures, r²SCAN+rVV10 converged them, and any other method is a single point on those. This sort of step hasn't been checked against measurements. Where 17 of our saddles' energies from the gas were set against experiments, mostly for small molecules on silicon and metals, r²SCAN+rVV10 was off by 0.38 eV on average (70% of their mean size), and too low in 16. On the same structures the error was 0.30 eV (55%) in rev-vdW-DF2, 0.28 eV (51%) in RPBE. RPBE has no dispersion term, so can put a state that dispersion binds, as it does a large adsorbed molecule, far too high. The methods' agreement is therefore also counted without it."}, {"for": ["(111)"], "about": "Plane-wave PAW DFT on slabs in the DFT code, with no zero-point terms. A learned potential proposed the structures, r²SCAN+rVV10 converged them, and any other method is a single point on those. This sort of step hasn't been checked against measurements. Where 17 of our saddles' energies from the gas were set against experiments, mostly for small molecules on silicon and metals, r²SCAN+rVV10 was off by 0.38 eV on average (70% of their mean size), and too low in 16. On the same structures the error was 0.30 eV (55%) in rev-vdW-DF2, 0.28 eV (51%) in RPBE. RPBE has no dispersion term, so can put a state that dispersion binds, as it does a large adsorbed molecule, far too high. The methods' agreement is therefore also counted without it. A value “on a cluster” is a hybrid's on the slab, corrected to the named method on a cluster that is cut from it, and so isn't independent of that hybrid's."}], "members": [{"member": "(001)-2×1", "r²SCAN+rVV10": -0.5, "HSE06-D3(BJ)": -0.49, "rev-vdW-DF2": -0.45, "RPBE": 0.19, "ωB97M-V": -0.47}, {"member": "(110)", "r²SCAN+rVV10": -0.24, "HSE06-D3(BJ)": -0.16, "rev-vdW-DF2": -0.29, "RPBE": 0.08, "ωB97M-V": -0.19}, {"member": "(111)", "r²SCAN+rVV10": -0.25, "CCSD(T) on a cluster": -0.14, "HSE06-D3(BJ)": -0.27, "rev-vdW-DF2": -0.22, "RPBE": 0.49, "ωB97M-V on a cluster": -0.21}], "agreement": {"margin": 0.03, "all methods but RPBE and CCSD(T) on a cluster and ωB97M-V on a cluster": {"on_each_member's_sign": {"agree": 3, "disagree": 0}, "on_each_pair's_order": {"agree": 2, "disagree": 1}}, "all methods": {"on_each_member's_sign": {"agree": 0, "disagree": 3}, "on_each_pair's_order": {"agree": 1, "disagree": 2}}, "HSE06-D3(BJ) against r²SCAN+rVV10": {"on_each_member's_sign": {"agree": 3, "disagree": 0}, "on_each_pair's_order": {"agree": 2, "disagree": 0, "too_close_to_tell": 1}, "mean_difference": 0.0233, "mean_absolute_difference_as_percent_of_the_mean_size": 11.1, "mean_absolute_difference_in_changes_between_members_as_percent_of_their_mean_size": 38.5}, "rev-vdW-DF2 against r²SCAN+rVV10": {"on_each_member's_sign": {"agree": 3, "disagree": 0}, "on_each_pair's_order": {"agree": 2, "disagree": 0, "too_close_to_tell": 1}, "mean_difference": 0.01, "mean_absolute_difference_as_percent_of_the_mean_size": 13.1, "mean_absolute_difference_in_changes_between_members_as_percent_of_their_mean_size": 38.5}, "ωB97M-V against r²SCAN+rVV10": {"on_each_member's_sign": {"agree": 2, "disagree": 0}, "on_each_pair's_order": {"agree": 1, "disagree": 0}, "mean_difference": 0.04, "mean_absolute_difference_as_percent_of_the_mean_size": 10.8, "mean_absolute_difference_in_changes_between_members_as_percent_of_their_mean_size": 7.7}, "RPBE against r²SCAN+rVV10": {"on_each_member's_sign": {"agree": 0, "disagree": 3}, "on_each_pair's_order": {"agree": 1, "disagree": 1, "too_close_to_tell": 1}, "mean_difference": 0.583, "mean_absolute_difference_as_percent_of_the_mean_size": 176.8, "mean_absolute_difference_in_changes_between_members_as_percent_of_their_mean_size": 161.5}}}, {"quantity": "the reaction energy, in eV", "methods_and_checks": [{"for": ["(001)-2×1", "(110)"], "about": "Plane-wave PAW DFT on slabs in the DFT code, with no zero-point terms. A learned potential proposed the structures, r²SCAN+rVV10 converged them, and any other method is a single point on those. This sort of step hasn't been checked against measurements. Where 17 of our saddles' energies from the gas were set against experiments, mostly for small molecules on silicon and metals, r²SCAN+rVV10 was off by 0.38 eV on average (70% of their mean size), and too low in 16. On the same structures the error was 0.30 eV (55%) in rev-vdW-DF2, 0.28 eV (51%) in RPBE. RPBE has no dispersion term, so can put a state that dispersion binds, as it does a large adsorbed molecule, far too high. The methods' agreement is therefore also counted without it."}, {"for": ["(111)"], "about": "Plane-wave PAW DFT on slabs in the DFT code, with no zero-point terms. A learned potential proposed the structures, r²SCAN+rVV10 converged them, and any other method is a single point on those. This sort of step hasn't been checked against measurements. Where 17 of our saddles' energies from the gas were set against experiments, mostly for small molecules on silicon and metals, r²SCAN+rVV10 was off by 0.38 eV on average (70% of their mean size), and too low in 16. On the same structures the error was 0.30 eV (55%) in rev-vdW-DF2, 0.28 eV (51%) in RPBE. RPBE has no dispersion term, so can put a state that dispersion binds, as it does a large adsorbed molecule, far too high. The methods' agreement is therefore also counted without it. A value “on a cluster” is a hybrid's on the slab, corrected to the named method on a cluster that is cut from it, and so isn't independent of that hybrid's."}], "members": [{"member": "(001)-2×1", "r²SCAN+rVV10": 0.24, "HSE06-D3(BJ)": 0.22, "rev-vdW-DF2": 0.1, "RPBE": 0.16, "ωB97M-V": 0.37}, {"member": "(110)", "r²SCAN+rVV10": -0.19, "HSE06-D3(BJ)": -0.18, "rev-vdW-DF2": -0.38, "RPBE": -0.39, "ωB97M-V": -0.03}, {"member": "(111)", "r²SCAN+rVV10": 0.31, "CCSD(T) on a cluster": 0.39, "HSE06-D3(BJ)": 0.29, "rev-vdW-DF2": 0.17, "RPBE": 0.22, "ωB97M-V on a cluster": 0.43}], "agreement": {"margin": 0.03, "all methods but RPBE and CCSD(T) on a cluster and ωB97M-V on a cluster": {"on_each_member's_sign": {"agree": 2, "disagree": 0, "too_close_to_tell": 1}, "on_each_pair's_order": {"agree": 3, "disagree": 0}}, "all methods": {"on_each_member's_sign": {"agree": 2, "disagree": 0, "too_close_to_tell": 1}, "on_each_pair's_order": {"agree": 3, "disagree": 0}}, "HSE06-D3(BJ) against r²SCAN+rVV10": {"on_each_member's_sign": {"agree": 3, "disagree": 0}, "on_each_pair's_order": {"agree": 3, "disagree": 0}, "mean_difference": -0.01, "mean_absolute_difference_as_percent_of_the_mean_size": 6.8, "mean_absolute_difference_in_changes_between_members_as_percent_of_their_mean_size": 6.0}, "rev-vdW-DF2 against r²SCAN+rVV10": {"on_each_member's_sign": {"agree": 3, "disagree": 0}, "on_each_pair's_order": {"agree": 3, "disagree": 0}, "mean_difference": -0.157, "mean_absolute_difference_as_percent_of_the_mean_size": 63.5, "mean_absolute_difference_in_changes_between_members_as_percent_of_their_mean_size": 10.0}, "ωB97M-V against r²SCAN+rVV10": {"on_each_member's_sign": {"agree": 1, "disagree": 0, "too_close_to_tell": 1}, "on_each_pair's_order": {"agree": 1, "disagree": 0}, "mean_difference": 0.145, "mean_absolute_difference_as_percent_of_the_mean_size": 67.4, "mean_absolute_difference_in_changes_between_members_as_percent_of_their_mean_size": 7.0}, "RPBE against r²SCAN+rVV10": {"on_each_member's_sign": {"agree": 3, "disagree": 0}, "on_each_pair's_order": {"agree": 3, "disagree": 0}, "mean_difference": -0.123, "mean_absolute_difference_as_percent_of_the_mean_size": 50.0, "mean_absolute_difference_in_changes_between_members_as_percent_of_their_mean_size": 24.0}}}]}